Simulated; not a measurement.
{"formula": "CaZrSi2O7", "space_group": "C2", "property": "effective masses", "method": {"name": "r²SCAN without spin–orbit coupling or phonons, as the bare bands' conductivity masses, averaged over each edge's carriers at 300 K", "program": "The DFT code and BoltzTraP2 26.3.1"}, "notes": ["A carrier's mass is the harmonic mean over directions.", "The distance to the next band is the least at one k-point, among the states within 0.1 eV of the edge.", "Coordinates of k are in the reciprocal axes of the conventional cell.", "The remaining notes are on the crystal's structure and ground state.", "The gap in r²SCAN is typically 20 to 30% too narrow, by our tests."], "caution": "Some of these results are doubtful; see the notes after them.", "values": {"electron_mass_mₑ": 3.6, "electron_masses_by_direction_mₑ": {"normal to the ab plane": 2.4, "along a": 4.2, "along b": 5.2}, "electron_density_of_states_mass_mₑ": 3.7, "effective_density_of_conduction_states_at_300_K_per_cm3": 1.8e+20, "conduction_bottom_at": "zone-boundary point k = (0, 1, 0)", "distance_to_the_next_conduction_band_eV": 0.18, "hole_mass_mₑ": 3.9, "hole_masses_by_direction_mₑ": {"at 26° from a": 2.3, "along b": 5.7, "at 26° from the normal to the ab plane": 6.0}, "hole_density_of_states_mass_mₑ": 5.0, "effective_density_of_valence_states_at_300_K_per_cm3": 2.8e+20, "valence_top_at": "Γ", "distance_to_the_next_valence_band_eV": 0.14}, "structure": {"cell": {"a": 6.855, "b": 8.678, "c": 4.69, "beta": 101.54}, "sites": [["Ca", "2a", 0, 0, 0], ["Zr", "2a", 0, 0.6087, 0], ["Si", "4c", 0.213, 0.2859, 0.4184], ["O", "2b", 0, 0.2338, 0.5], ["O", "4c", 0.1246, 0.7929, 0.2805], ["O", "4c", 0.1907, 0.447, 0.2367], ["O", "4c", 0.2353, 0.6467, 0.7878]], "relaxed_in": "r²SCAN", "starting_structure": "a measured one from the Crystallography Open Database"}, "ground_state": {"method": "r²SCAN", "program": "dft", "energy_above_hull_meV_per_atom": 9, "magnetic_order": "none"}, "notes_on_the_results": {"on_the_method": {"known_error": "We have no test on bands as narrow as its electrons' and holes', whose masses depend strongly on the functional, and whose real carriers often hop as small polarons."}}, "run_times": {"this_property": ["r²SCAN single point with band energies, 2 runs (11 atoms, 75 k-points): 12 s (bands at 69 k-points) and 19 s (bands at 114 k-points) on 4 vCPUs (AMD EPYC).", "r²SCAN single point with band energies, 3 runs (11 atoms, 75 k-points): from 15 s (bands at 302 k-points) to 16 s (bands at 320 k-points) on 16 vCPUs, summing to 47 s.", "BoltzTraP2, band interpolation and Boltzmann transport (11 atoms, 7 bands, 449 irreducible k-points): 8 s on 4 vCPUs (Intel Xeon).", "Together these used 15 vCPU-minutes."]}}